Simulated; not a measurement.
{"formula": "Nb5Si3", "space_group": "P6_3/mcm", "property": "phonon spectrum", "method": {"name": "harmonic phonons by finite displacements in r²SCAN", "program": "Our DFT code for the forces and phonopy 4.13 for the interpolation, with our own scripts for the force constants and sums", "known_error": "In our tests of r²SCAN, 11 of 136 crystals with a measured structure had an imaginary mode, and in 7 crystals whose lowest mode was at 20i to 73i cm⁻¹, VASP's lay within 9 cm⁻¹ of it."}, "notes": ["The force constants are from frozen waves at 6 distinct wavevectors, on a superlattice that is at least 15 Å across.", "The electrons are smeared by 0.15 eV, which weakens any anomaly that comes from the Fermi surface.", "The zone's boundary is listed only where a wave doubles the cell.", "In a metal an imaginary mode can depend on the functional: in our test on a compound without moments, one of about 70i cm⁻¹ in r²SCAN was a real 75 in PBEsol.", "The k-points can move a metal's low modes far: in our tests a denser mesh raised one by half in one metal, and made a large imaginary one real in another.", "The dispersion's lines are in the reciprocal axes of the conventional cell, and run from Γ up to the wave that doubles the primitive cell. A point with * is interpolated, which is least sure for the lowest branches, and can make a real mode imaginary. A mode with * that lies below the lowest calculated one may be the interpolation's own error.", "A negative frequency is an imaginary one.", "Wavevectors q are in the reciprocal axes of the conventional cell.", "The remaining notes are on the crystal's structure and ground state.", "A real form can lie above another if it is made at high pressure or temperature. DFT can also misrank two forms, as r²SCAN puts rutile above anatase, and hcp Co above bcc."], "caution": "Some of these results are doubtful; see the notes after them.", "structure": {"cell": {"a": 7.557, "c": 5.25}, "sites": [["Nb", "4d", "1/3", "2/3", 0], ["Nb", "6g", 0.2506, 0, 0.25], ["Si", "6g", 0.607, 0, 0.25]], "relaxed_in": "r²SCAN", "starting_structure": "a calculated one from the Materials Project"}, "values": {"has_imaginary_modes": true, "most_imaginary_frequency_cm-1": -50, "most_imaginary_at": "q = (0, 0, 1/4)", "highest_frequency_cm-1": 437, "optical_frequencies_at_gamma_cm-1": [29, 29, 49, 114, 114, 121, 144, 144, 146, 146, 154, 154, 155, 156, 158, 166, 178, 178, 187, 195, 195, 201, 201, 209, 209, 260, 265, 273, 273, 303, 303, 308, 322, 359, 364, 367, 367, 368, 368, 419, 419, 424, 424, 434, 436], "frequencies_at_zone_boundary_cm-1": {"M": [-26, 47, 68, 81, 91, 92, 104, 111, 125, 135, 135, 148, 149, 152, 153, 159, 160, 163, 173, 175, 177, 189, 192, 202, 203, 205, 207, 208, 262, 265, 266, 277, 296, 304, 308, 320, 347, 356, 364, 368, 372, 376, 417, 425, 430, 431, 432, 434], "A": [-17, -17, -17, -17, 111, 111, 132, 132, 132, 132, 132, 132, 155, 155, 155, 155, 175, 175, 175, 175, 179, 179, 209, 209, 209, 209, 229, 229, 252, 252, 274, 274, 274, 274, 288, 288, 357, 357, 367, 367, 367, 367, 422, 422, 422, 422, 437, 437], "L": [39, 39, 74, 74, 109, 109, 113, 113, 130, 130, 148, 148, 153, 153, 168, 168, 170, 170, 180, 180, 185, 185, 186, 186, 211, 211, 239, 239, 244, 244, 274, 274, 277, 277, 284, 284, 353, 353, 370, 370, 371, 371, 425, 425, 430, 430, 430, 430]}, "dispersion_cm-1": {"(ζ, 0, 0)": {"ζ = 0": [0, 0, 0, 29, 29, 49, 114, 114, 121, 144, 144, 146, 146, 154, 154, 155, 156, 158, 166, 178, 178, 187, 195, 195, 201, 201, 209, 209, 260, 265, 273, 273, 303, 303, 307, 322, 359, 364, 367, 367, 368, 368, 419, 419, 424, 424, 434, 436], "ζ = 1/4*": [-37, 39, 45, 63, 74, 83, 105, 109, 115, 141, 146, 149, 150, 152, 155, 155, 158, 159, 160, 175, 181, 192, 195, 197, 198, 201, 210, 213, 260, 265, 270, 274, 300, 304, 307, 322, 353, 356, 366, 369, 370, 373, 418, 422, 426, 427, 434, 435], "ζ = 1/2": [-26, 47, 68, 81, 91, 92, 104, 111, 125, 135, 135, 148, 149, 152, 153, 159, 160, 163, 173, 175, 177, 189, 192, 202, 203, 205, 207, 208, 262, 265, 266, 277, 296, 304, 308, 320, 347, 356, 364, 368, 372, 376, 417, 425, 430, 431, 432, 434]}, "(ζ, ζ, 0)": {"ζ = 0": [0, 0, 0, 29, 29, 49, 114, 114, 121, 144, 144, 146, 146, 154, 154, 155, 156, 158, 166, 178, 178, 187, 195, 195, 201, 201, 209, 209, 260, 265, 273, 273, 303, 303, 307, 322, 359, 364, 367, 367, 368, 368, 419, 419, 424, 424, 434, 436], "ζ = 1/8*": [-37, 37, 40, 60, 70, 73, 108, 109, 116, 141, 146, 148, 152, 152, 154, 155, 157, 159, 161, 177, 178, 193, 194, 196, 198, 200, 212, 212, 260, 265, 271, 274, 301, 304, 307, 322, 355, 357, 366, 368, 370, 373, 419, 421, 425, 427, 434, 436], "ζ = 1/3*": [30, 30, 85, 85, 87, 102, 102, 105, 115, 121, 138, 138, 154, 154, 161, 166, 166, 168, 179, 179, 180, 180, 194, 194, 195, 196, 213, 214, 263, 263, 263, 287, 287, 306, 313, 313, 348, 357, 364, 364, 376, 376, 423, 424, 424, 428, 435, 435], "ζ = 1/2": [-26, 47, 68, 81, 91, 92, 104, 111, 125, 135, 135, 148, 149, 152, 153, 159, 160, 163, 173, 175, 177, 189, 192, 202, 203, 205, 207, 208, 262, 265, 266, 277, 296, 304, 308, 320, 347, 356, 364, 368, 372, 376, 417, 425, 430, 431, 432, 434]}, "(0, 0, ζ)": {"ζ = 0": [0, 0, 0, 29, 29, 49, 114, 114, 121, 144, 144, 146, 146, 154, 154, 155, 156, 158, 166, 178, 178, 187, 195, 195, 201, 201, 209, 209, 260, 265, 273, 273, 303, 303, 307, 322, 359, 364, 367, 367, 368, 368, 419, 419, 424, 424, 434, 436], "ζ = 1/4": [-50, -50, 77, 86, 86, 90, 90, 100, 122, 147, 147, 150, 155, 155, 158, 158, 169, 170, 173, 178, 178, 181, 181, 201, 203, 203, 213, 213, 258, 270, 270, 271, 292, 292, 292, 313, 358, 360, 367, 367, 367, 367, 420, 420, 424, 424, 436, 437], "ζ = 7/24*": [-51, -51, 82, 82, 84, 94, 94, 109, 122, 148, 148, 148, 156, 156, 158, 158, 171, 176, 177, 177, 177, 178, 178, 203, 203, 208, 213, 213, 257, 270, 270, 273, 287, 288, 288, 310, 358, 359, 367, 367, 367, 367, 421, 421, 424, 424, 436, 437], "ζ = 1/2": [-17, -17, -17, -17, 111, 111, 132, 132, 132, 132, 132, 132, 155, 155, 155, 155, 175, 175, 175, 175, 179, 179, 209, 209, 209, 209, 229, 229, 252, 252, 274, 274, 274, 274, 288, 288, 357, 357, 367, 367, 367, 367, 422, 422, 422, 422, 437, 437]}}, "density_of_states": {"bin_width_cm-1": 25, "percent_of_modes": [1, 2, 3, 5, 6, 8, 14, 11, 7, 1, 8, 6, 3, 1, 12, 0, 4, 8], "percent_imaginary": 1.3}, "mean_frequency_cm-1": null, "zero_point_energy_meV_per_atom": null, "vibrational_entropy_J_per_K_mol_atoms": null, "isochoric_heat_capacity_J_per_K_mol_atoms": null}, "ground_state": {"method": "r²SCAN", "program": "our DFT code", "energy_above_hull_meV_per_atom": 107, "magnetic_order": "none"}, "notes_on_the_results": {"notes": ["The imaginary modes weren't calculated again with more k-points, although too few can make one where the bands are steep.", "There are imaginary modes at 3 of the 6 wavevectors that were calculated. The lowest calculated mode is 50i cm⁻¹ at q = (0, 0, 1/4). It has 91% of its kinetic energy on Nb. Nb moves furthest. So the crystal, as calculated, would distort at 0 K, unless zero-point motion prevents it. Heat can make such a structure stable, which harmonic phonons can't show.", "The sums over the modes don't count as values, since they need every mode to be real. With every imaginary mode, which is 1.3% of all, taken as a real one of the same size, the sums over the zone give a mean frequency of 231 cm⁻¹, a zero-point energy of 42.9 meV per atom, and at 298 K an entropy of 27.8 and a heat capacity of 22.1 J/(K·mol of atoms). The lowest gap in the spectrum runs from 322 to 347 cm⁻¹.", "The remaining notes are on the crystal's structure and ground state.", "The crystal lies 107 meV per atom above another structure of this formula, a measured one (COD 1528784) in space group I4/mcm."]}, "run_times": {"this_property": ["Our DFT code, r²SCAN single point, 35 runs: from 16 s (16 atoms, 576 k-points) to 6.3 min (64 atoms, 144 k-points) on 16 vCPUs (AMD EPYC), summing to 1.8 h.", "phonopy, phonon spectrum and thermal properties from given force constants (16 atoms): 2 s on 4 vCPUs (AMD EPYC).", "phonopy, phonon density of states from given force constants (16 atoms): 2 s on 4 vCPUs (AMD EPYC).", "phonopy, phonon dispersion from given force constants (16 atoms): 2 s on 4 vCPUs (AMD EPYC).", "Together these used 29 vCPU-hours."]}}